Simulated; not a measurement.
{"formula": "LuFeO3", "space_group": "Pnma", "property": "relaxed structure and ground state", "method": {"name": "revPBE+D3", "program": "dft", "in_general": "The crystal is relaxed with density functional theory in a plane-wave PAW code, using revPBE+D3, with spin. That is revPBE, a GGA functional, with the D3(BJ) correction for dispersion forces. DFT starts from a learned potential's guess (PET-MAD or PET-OMat) where that lies near the starting structure, and from the starting structure too where the guess goes far. A few collinear magnetic orders are tried wherever a moment survives, and the relaxation keeps the starting symmetry unless such an order lowers it. All this is at 0 K, for perfectly ordered crystals, without zero-point energy, spin–orbit coupling or a Hubbard U."}, "structure": {"cell": {"a": 5.588, "b": 7.58, "c": 5.19}, "sites": [["Lu", "4c", 0.0753, 0.25, 0.4767], ["Fe", "4a", 0, 0, 0], ["O", "4c", 0.4539, 0.25, 0.6242], ["O", "8d", 0.1917, 0.5626, 0.6884]], "relaxed_in": "revPBE+D3", "starting_structure": "a measured one from the Crystallography Open Database", "before_relaxation": {"space_group": "Pnma", "cell": {"a": 5.547, "b": 7.565, "c": 5.213}, "sites": [["Lu", "4c", 0.0715, 0.25, 0.48], ["Fe", "4a", 0, 0, 0], ["O", "4c", 0.4539, 0.25, 0.6199], ["O", "8d", 0.1929, 0.5621, 0.6893]]}}, "values": {"volume_Å3_per_atom": 10.99, "density_g_per_cm3": 8.42, "formation_energy_eV_per_atom": -2.361, "band_gap_eV": 0.65, "least_direct_gap_eV": 0.65, "magnetic_order": "antiferromagnetic", "net_spin_moment_μB_per_formula_unit": 0.0, "largest_atomic_spin_moment_μB": 3.54}, "measured": ["Measured at an unlisted temperature: a = 5.547 Å, b = 7.565 Å and c = 5.213 Å (Marezio et al., Acta Crystallographica B 26, 2008, 1970; COD 2107090). The relaxed volume is 0.5% larger. In the measured cell, the relaxed fractional coordinates put every atom within 0.03 Å of its measured place."], "notes_on_the_results": {"notes": ["Relaxed LuFeO₃: space group Pnma, 20 atoms in the primitive cell, 10.99 Å³ per atom, 8.42 g/cm³", "Neighbours: Lu has 8 O at 2.18 to 2.69 Å [1 more O at 3.19 Å]. Fe has 6 O (2 at 2.00, 2 at 2.02 and 2 at 2.04 Å) [FeO₆ octahedron]. O1 has 2 Fe at 2.02 Å and 2 Lu at 2.18 and 2.25 Å. O2 has 2 Fe at 2.00 and 2.04 Å and 3 Lu (1 at 2.23, 1 at 2.44 and 1 at 2.69 Å). The shortest Lu–Fe distance is 3.04 Å, Lu–Lu 3.65 Å and Fe–Fe 3.79 Å.", "Formation energy: −2.361 eV per atom, from hcp Lu (space group P6_3/mmc), ferromagnetic bcc Fe (space group Im-3m) and O₂ molecules.", "Magnetism: antiferromagnetic, with no net moment. Spins are opposed in all of the Fe–Fe pairs at 3.79 Å and in all at 3.81 Å. The spins form alternating (110) layers, 2.2 Å apart. The pairs that O bridges at over 140° are Fe–O–Fe at 3.81 Å (142°), all opposed. The moments within atomic spheres, whose radii are about 0.4 of each atom's shortest bond and so grow with it, are Fe ±3.54 μB.", "This is the lowest state found from 30 collinear starts. On one structure close to the final one, rougher runs with fewer k-points give the states these energies in meV per Fe, by the share of Fe–Fe pairs that are opposed: this order (all at 3.79 Å and all at 3.81 Å), −266; none at 3.79 Å and all at 3.81 Å, −177; half at 3.79 Å and half at 3.81 Å, −110; none at 3.79 Å and half at 3.81 Å, −81; parallel, 0. With each relaxed and with the full k-points, this state lies 215 meV per Fe below parallel spins. The list leaves out further states, from −66 up. In the list, the states at −81 and 0 are metals.", "Band gap (revPBE+D3): 0.65 eV, direct, at the zone-boundary point k = (0, 0.5, 0.5). Here k is in the reciprocal axes of the conventional cell."]}, "run_times": {"this_calculation": ["revPBE+D3 single point, 22 runs (20 atoms): from 10 s (96 k-points, light settings) to 50 s (96 k-points, spin-polarised, light settings) on 4 vCPUs, summing to 10 min.", "revPBE+D3 single point, 19 runs (spin-polarised): from 10 s (20 atoms, 96 k-points, light settings) to 37 s (20 atoms, 420 k-points) on 16 vCPUs, summing to 7.5 min.", "revPBE+D3 relaxation, 4 runs (20 atoms, spin-polarised): from 16 s (96 k-points, 6 steps) to 34 s (420 k-points, 6 steps) on 16 vCPUs (AMD EPYC), summing to 1.7 min.", "revPBE+D3 single point with band energies, 2 runs (20 atoms, 180 k-points, spin-polarised): 19 s (bands at 50 k-points) and 22 s (bands at 181 k-points) on 16 vCPUs (AMD EPYC).", "s-dftd3, D3 dispersion energies at several volumes (20 atoms): 1 s on 4 vCPUs (AMD EPYC).", "Together these used 3.3 vCPU-hours."]}}